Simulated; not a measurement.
{"formula": "Hf5Mn4Cu", "space_group": "P4/mmm", "property": "plasma frequency and Fermi velocity", "method": {"name": "r²SCAN", "program": "The DFT code and BoltzTraP2 26.3.1", "known_error": "In our tests on 28 metals, its plasma frequencies missed the measured ones by 13% in the median and were mostly too high, most of all in the magnets Fe and FeSn, at 1.7 and 2.6 times the measured."}, "notes": ["BoltzTraP2 interpolated the bands from 1155 irreducible k-points. The sums over the Fermi surface are at 300 K, without spin–orbit coupling. The plasma frequency is Drude's, unscreened. All electrons are taken to have one mean free path λ, which isn't calculated. Correlations that make electrons heavier are left out.", "These are the figures of the magnetic order that is given, and can change much with that order.", "The remaining notes are on the crystal's structure and ground state.", "r²SCAN can give a metal moments that are too large, or that the real one lacks, and can choose the wrong order.", "r²SCAN's large moments on Mn made several metals' volumes over 5% too large in our tests."], "caution": "The crystal's structure or ground state is in some doubt; see the notes after the results.", "structure": {"cell": {"a": 3.174, "c": 16.679}, "sites": [["Hf", "1a", 0, 0, 0], ["Hf", "2g", 0, 0, 0.2165], ["Hf", "2g", 0, 0, 0.3987], ["Mn", "2h", 0.5, 0.5, 0.1095], ["Mn", "2h", 0.5, 0.5, 0.3092], ["Cu", "1d", 0.5, 0.5, 0.5]], "relaxed_in": "r²SCAN", "starting_structure": "a calculated one from the Alexandria database"}, "values": {"plasma_frequency_eV": 3.11, "rms_fermi_velocity_1e5_m_per_s": 2.73, "resistivity_times_mean_free_path_1e-16_ohm_m2": 15.0, "lowest_plasma_frequency_eV": 1.67, "highest_plasma_frequency_eV": 3.62, "resistivity_times_mean_free_path_along_best_axis_1e-16_ohm_m2": 11.2, "resistivity_times_mean_free_path_along_worst_axis_1e-16_ohm_m2": 46.3}, "ground_state": {"method": "r²SCAN", "program": "dft", "energy_above_hull_meV_per_atom": 121, "magnetic_order": "antiferromagnetic", "kind_of_order_is_decided_in_this_method": false}, "notes_on_the_results": {"notes": ["The plasma frequency is 3.62 eV in the ab plane and 1.67 along c, with a root mean square of 3.11. On their own k-mesh, these sums have 0.84 states per eV and atom at the Fermi level.", "The resistivity times λ is 11.2 × 10⁻¹⁶ Ω m² in the ab plane and 46.3 along c, with a harmonic mean of 15.0.", "The remaining notes are on the crystal's structure and ground state.", "The magnetic order is undecided, since the lowest states are too close to rank with confidence."]}, "run_times": {"this_property": ["r²SCAN single point with band energies, 13 runs (20 atoms, 256 k-points, spin-polarised): from 1.9 min (bands at 42 k-points) to 7.8 min (bands at 320 k-points) on 16 vCPUs (Intel Xeon), summing to 54 min.", "BoltzTraP2, band interpolation and Boltzmann transport, 5 runs (20 atoms, 42 bands): from 4 s (42 irreducible k-points) to 19 s (1,155 irreducible k-points) on 4 vCPUs (AMD EPYC), summing to 42 s.", "Together these used 14 vCPU-hours."]}}